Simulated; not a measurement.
{"formula": "Y2NiIr4P3", "space_group": "P-4m2", "property": "magnetic ground state among collinear orders", "method": {"name": "r²SCAN", "program": "dft", "known_error": "On metals of V to Ni other than oxides and halides in our tests, it told rightly whether a magnet has a net moment or is an antiferromagnet in 82 of 96, made strong magnets' net moments 14% too large on average, and gave moments to 13 of 22 that have no magnetic order. Its competing phases and elements may have used any of our builds. Put on one zero, their energies agreed within 0.13 meV per atom in nine of ten, but about one magnetic run in fifty ended in another state."}, "notes": ["The moments are spins alone, and a site's is that within a sphere whose radius is about 0.4 of its atom's shortest bond.", "A label such as Ir3 counts that element's sites, in the structure's order.", "The values with spin–orbit coupling rest on a further run, with no atom moved and the spins started along c. All the others leave it out.", "Plain r²SCAN's moments in the antiferromagnetic metals that we tested were about right where the measured ones are large, but 1 to 2 μB too high where those are about 2 μB or less. Plain r²SCAN also gives moments, small or large, to many metals that have no magnetic order."], "caution": "Some of these results are doubtful; see the notes after them.", "structure": {"cell": {"a": 4.041, "c": 9.731}, "sites": [["Y", "2g", 0, 0.5, 0.2432], ["Ni", "1a", 0, 0, 0], ["Ir", "1c", 0.5, 0.5, 0.5], ["Ir", "1d", 0, 0, 0.5], ["Ir", "2g", 0, 0.5, 0.8705], ["P", "1b", 0.5, 0.5, 0], ["P", "2g", 0, 0.5, 0.6391]], "relaxed_in": "r²SCAN", "starting_structure": "a calculated one from the Alexandria database"}, "values": {"magnetic_order": "antiferromagnetic", "kind_of_order_is_decided_in_this_method": false, "net_moment_μB_per_formula_unit": 0.0, "site_moments_μB": {"Ni": [0.37, -0.37], "Ir3": [0.07, -0.07]}, "with_spin_orbit": {"sizes_of_spin_moments_μB": {"Ni": 0.0}}, "without_it_on_the_same_k_points": {"sizes_of_spin_moments_μB": {"Ni": 0.34}}, "list_of_orders": [{"order": "the ground state's order (spins opposed in all of the Ni–Ni pairs at 9.73 Å)", "energy_meV_per_magnetic_atom": -1.6}, {"order": "parallel spins", "energy_meV_per_magnetic_atom": 0}, {"order": "no moments", "energy_meV_per_magnetic_atom": 8.5}]}, "ground_state": {"method": "r²SCAN", "program": "dft", "energy_above_hull_meV_per_atom": 39}, "notes_on_the_results": {"notes": ["By their coarse meshes of k-points, the list's energies can be several meV off.", "The magnetic order is undecided, since the lowest states are too close to rank with confidence. One of them has a net moment of 0.4 μB per formula unit, and the values are for another. Spins are parallel out to 9.04 Å, and opposed in all of the Ni–Ni pairs at 9.73 Å and in all at 10.54 Å. The spins form alternating (001) layers, 9.7 Å apart. DFT often gives a metal weak moments that the real one lacks, so this one's may not be real.", "This is the lowest state found from eight collinear starts. The list's distances and energies, per Ni, are from rougher runs with fewer k-points, on the structure relaxed from parallel spins. With the full k-points, and relaxed only where that promised a gain, this state lies 0.3 meV per Ni below parallel spins. Relaxing this order promised next to no gain, so its structure is the one to which the parallel start relaxed.", "The moments vanish in a run with spin–orbit coupling, so the magnetic order that is given may exist only without it."]}}